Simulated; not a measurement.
{"formula": "Ag2CdSiTe3S", "space_group": "Cm", "property": "surface energy and band edges", "of": {"face": "(0 1 0)", "termination": "AgTe, with CdSiTeS at 1.95 Å beneath it as cut"}, "method": {"name": "r²SCAN+rVV10 on a slab", "program": "dft"}, "notes": ["The cut breaks 7.7 Ag–Te (2.75 to 2.79 Å) and 3.8 Cd–Te (2.83 Å) bonds per nm², for the two new faces together.", "The slab is bare and stoichiometric. A learned potential (PET-OMat) chose its cut and starting positions, from which r²SCAN+rVV10 relaxed it.", "The values leave out spin–orbit coupling.", "The remaining notes are on the crystal's structure and ground state.", "r²SCAN+rVV10 puts Cu's and Ag's filled d levels too high, so such a compound's gap is typically 0.6 to 1.1 eV too narrow, and can close."], "caution": "Some of these results are doubtful; see the notes after them.", "structure": {"cell": {"a": 8.512, "b": 8.705, "c": 7.389, "beta": 124}, "sites": [["Ag", "4b", 0, 0.221, 0], ["Cd", "2a", 0.5042, 0, 0.465], ["Si", "2a", 0.0198, 0, 0.4628], ["Te", "2a", 0.6597, 0, 0.2077], ["Te", "4b", 0.1175, 0.2275, 0.7153], ["S", "2a", 0.1288, 0, 0.2621]], "relaxed_in": "r²SCAN+rVV10", "starting_structure": "a calculated one from the Open Quantum Materials Database", "slab": {"atoms": 24, "thickness_A": 13.1, "surface_cell": {"a": 7.39, "b": 7.53, "gamma": 110.4}}}, "values": {"surface_energy_J_per_m2": null, "ionisation_energy_eV": null, "electron_affinity_eV": null}, "ground_state": {"method": "r²SCAN+rVV10", "program": "dft", "energy_above_hull_meV_per_atom": 63, "magnetic_order": "none"}, "notes_on_the_results": {"notes": ["More than 3.5 Å below the face, neighbouring atoms move 0.5 Å against each other as the slab relaxes, so it may no longer be a piece of this crystal. So its figures are unreliable, and none is given as a value."], "on_the_method": {"known_error": "None applies, since it gives no value."}}, "run_times": {"this_property": ["The learned potential PET-OMat, first guess at the structure, which DFT may not use (8 atoms): 12 s on 4 vCPUs (Intel Xeon).", "The learned potential PET-OMat, screening and relaxations of candidate slabs, 4 runs (at most 128 atoms): from 55 s (1 face) to 3.2 min (13 faces) on 16 vCPUs (AMD EPYC), summing to 6.8 min.", "r²SCAN+rVV10 single point, 16 runs: from 21 s (16 atoms, 84 k-points) to 4.5 min (64 atoms, 40 k-points, cell with vacuum) on 16 vCPUs, summing to 27 min.", "r²SCAN+rVV10 single point, 3 runs: from 13 s (8 atoms, 128 k-points) to 94 s (24 atoms, 16 k-points, cell with vacuum) on 4 vCPUs, summing to 2.2 min.", "r²SCAN+rVV10 relaxation in a fixed cell, 5 runs (6 k-points, cell with vacuum): from 71 s (48 atoms, 7 steps) to 3.6 min (64 atoms, 12 steps) on 16 vCPUs (AMD EPYC), summing to 10 min.", "r²SCAN+rVV10 single point with band energies, 2 runs (64 atoms, 12 k-points, bands at 17 k-points, cell with vacuum): 3.1 to 3.3 min each on 16 vCPUs (AMD EPYC).", "r²SCAN+rVV10 single point with band energies, 2 runs (8 atoms, bands at 1 k-point): 15 s (75 k-points) and 16 s (80 k-points) on 4 vCPUs (AMD EPYC).", "r²SCAN+rVV10 relaxation in a fixed cell (24 atoms, 9 k-points, cell with vacuum, 6 steps): 2.6 min on 4 vCPUs (Intel Xeon 6975P-C).", "HSE06 single point with band energies (8 atoms, 75 k-points, bands at 3 k-points): 26 s on 16 vCPUs (AMD EPYC).", "HSE06 single point (8 atoms, 75 k-points): 58 s on 16 vCPUs (AMD EPYC).", "Together these used 14 vCPU-hours.", "These runs were for 5 cuts of its faces together."]}}